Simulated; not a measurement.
{"material": "amorphous TiO₂", "defect": "Al in place of Ti", "method": "These results are calculated by density functional theory, in the hybrid HSE06 unless a key names another functional. The film is modelled by 6 periodic cells, with no surface, which were chosen from 8 for a low energy and a wide gap. First the learned potential PET-MAD-S 1.6 quenched them from the melt at about 50 K/ps, with springs to keep hot anions from pairing. r²SCAN then aged each by keeping whichever of over 100 local disturbances lowered it, and r²SCAN+rVV10 relaxed it to zero stress. Plain r²SCAN then relaxed its atoms once more. Each site is a random Ti atom of a cell. The film only relaxes about the defect, and isn't melted or annealed with it, so an impurity that was there during growth may be bonded otherwise. Our plane-wave PAW DFT code relaxed each charge at fixed volume and spin, first in r²SCAN (500 eV) from distorted starts and from the neighbouring charges' structures, and then in HSE06 (450 eV) from the best of those, at Γ. Spin–orbit coupling and zero-point motion are left out. Charged cells have Kumagai and Oba's correction, and vertical levels that of Gake et al., both in our own code, with the film's dielectric constants from perturbation theory in r²SCAN, at Γ in one to three of its cells.", "known_error": "In our tests, mostly on vacancies, H and main-group guests in oxides and nitrides, a site's thermodynamic level in HSE06 moved by 0.05 eV in VASP at the same structures (root mean square), by 0.2 in a cell four times as large, and by 0.2 with 60% more starts, which moved a mean of six sites by 0.1. Most hardly moved, and a few by 1 eV or more. Those starts moved HSE06's vertical levels by 0.4 eV, and formation energies in both HSE06 and r²SCAN by 0.2, apart from two sites in Si₃N₄. Where we compared them, HSE06's gaps of such cells lay from about 1.5 eV under measured ones (SiO₂ and AlN) to about 1 over (Nb₂O₅), so whether a level near an edge is in a real film's gap isn't settled.", "check_against_measurements": "In HSE06, eleven vertical levels in amorphous oxides were 0.9 eV from measured absorption, photoemission and detrapping energies (root mean square), which misses our bar of 0.6, though an absorption also has the attraction that these leave out. The error in a change was 1.2 eV, against 2.1 for predicting none. HSE06's thermodynamic levels in two silicate glasses failed against redox potentials in melts: under 80% of pairs were in order, and changes were worse than predicting none. A melt compensates each charge and these cells don't, and the errors follow the defect's charge, by about 1 eV for each unit.", "definitions": "A level is the Fermi level at which two relaxed charges are equal in energy, whatever barrier lies between them. A vertical level keeps the atoms of its first charge, and has no attraction between electron and hole. Each method's edges are its own highest filled and lowest empty levels of the same cell with nothing added. They can be tail states, and they and the film's own traps can lie on the miscoordinated atoms that a fast quench leaves. U is the level at which a charge gains an electron less that at which it loses one. It is given only at sites where every carrier is on or beside the defect, and the spin on the Al changes in both steps with no bond between anions made or broken, so its mean needn't be the difference of the mean levels. A carrier counts as spread if under about half of it lies in a sphere of 15 atoms' volume. So small a cell can't hold a shallow, hydrogen-like state. A state with no unpaired electron is spin-restricted. Each method has its own state of each charge, which is the lowest that it found, except that one with a spread carrier has to be 0.7 eV lower to count, and one with a carrier trapped elsewhere 0.5 eV. Charges that weren't tried can be lower, as the film itself can trap further carriers. A bond is any contact within 0.45 Å of the covalent radii's sum that no third atom bridges at over 80°. Formation energies have the Fermi level at the method's own valence edge, and exchange atoms with fcc Al and ω-Ti. They leave out what the glass itself gained, where undoing the defect shows a gain. If the Al held all the change, its formal valence would be the charge plus 4. An atom's spin or share is that in its Voronoi cell.", "charges_tried": ["0", "−1"], "site": "5 of 6", "place_angstrom": [2.67, 6.98, 1.54], "bonds_of_the_Ti_that_was_there_in_r2scan": "O at 1.85, O at 1.86, O at 1.89, O at 1.98, O at 2.04, O at 2.14 Å", "the_host_cells_atoms_by_number_of_bonds_in_r2scan": {"O": {"2": 16, "3": 49, "4": 7}, "Ti": {"5": 12, "6": 21, "7": 3}}, "structure_before_relaxing_made_from_the_r2scan_host": {"lattice_angstrom": [[10.598, 0.088, -0.123], [0.089, 10.547, -0.091], [-0.128, -0.089, 11.126]], "positions_angstrom": {"O1": [3.13, 9.48, 5.54], "O2": [3.75, 8.34, 9.42], "O3": [0.63, 1.91, 8.08], "O4": [7.34, 2.26, 3.4], "O5": [7.53, 2.37, 9.15], "O6": [6.27, 10.16, 5.37], "O7": [8.81, 9.53, 0.02], "O8": [8.12, 7.13, 4.63], "O9": [8.92, 0.26, 5.01], "O10": [9.63, 1.46, 10.42], "O11": [5.44, 4.07, 9.72], "O12": [1.95, 5.38, 2.14], "O13": [6.67, 7.08, 6.96], "O14": [5.39, 8.2, 3.67], "O15": [3.64, 4.04, 0.66], "O16": [0.79, 0.66, 3.8], "O17": [9.02, 5.43, 6.49], "O18": [6.1, 1.52, 6.97], "O19": [10.34, 7.64, 5.94], "O20": [7.91, 5.31, 10.35], "O21": [2.17, 3.1, 3.22], "O22": [5.11, 6.12, 11.08], "O23": [2.23, 6.89, 5.01], "O24": [5.13, 3.42, 3.04], "O25": [3.52, 4.98, 4.67], "O26": [7.21, 5.79, 2.03], "O27": [8.35, 9.03, 6.47], "O28": [0.64, 10.0, 6.58], "O29": [6.01, 10.56, 2.42], "O30": [3.5, 0.93, 7.66], "O31": [9.66, 4.08, 8.82], "O32": [0.9, 4.98, 6.38], "O33": [2.56, 6.31, 10.87], "O34": [4.18, 6.16, 2.51], "O35": [1.37, 2.35, 0.89], "O36": [4.38, 1.67, 1.07], "O37": [5.25, 1.43, 9.38], "O38": [9.12, 7.21, 8.45], "O39": [0.69, 5.95, 9.11], "O40": [3.6, 5.98, 8.48], "O41": [7.16, 1.04, 0.64], "O42": [3.0, 0.09, 2.86], "O43": [9.89, 7.13, 0.0], "O44": [0.43, 8.78, 4.14], "O45": [6.05, 5.76, 4.3], "O46": [0.76, 10.27, 1.14], "O47": [2.78, 3.23, 9.5], "O48": [1.81, 7.35, 7.38], "O49": [5.58, 9.85, 10.35], "O50": [8.08, 4.43, 4.51], "O51": [7.53, 10.13, 8.44], "O52": [6.28, 7.63, 9.26], "O53": [3.29, 3.84, 7.0], "O54": [4.33, 6.8, 6.23], "O55": [10.52, 4.6, 0.42], "O56": [8.95, 1.49, 7.19], "O57": [2.75, 0.55, 10.2], "O58": [6.61, 8.27, 1.22], "O59": [4.0, 8.55, 0.94], "O60": [9.91, 2.73, 2.27], "O61": [2.97, 8.24, 3.13], "O62": [1.12, 8.0, 1.58], "O63": [0.93, 8.61, 9.83], "O64": [8.27, 8.79, 3.0], "O65": [1.73, 1.91, 5.9], "O66": [6.5, 4.29, 7.0], "O67": [9.08, 0.44, 2.24], "O68": [4.9, 9.3, 7.54], "O69": [9.97, 2.68, 5.0], "O70": [6.81, 3.5, 1.24], "O71": [4.1, 1.34, 4.84], "O72": [-0.13, 4.94, 3.57], "Ti73": [7.53, 0.26, 6.55], "Ti74": [-0.62, 4.42, 5.19], "Ti75": [2.81, 5.58, 6.51], "Ti76": [0.62, 4.04, 2.14], "Ti77": [2.39, 1.54, 4.17], "Ti78": [2.83, 2.16, 11.14], "Ti79": [10.36, 1.41, 0.96], "Ti80": [6.63, 4.93, 0.08], "Ti81": [4.56, 0.14, 6.1], "Ti82": [7.0, 7.32, 3.13], "Ti83": [5.91, 1.85, 1.92], "Ti84": [4.88, 7.5, 7.9], "Ti85": [9.0, 1.65, 3.63], "Ti86": [9.2, 8.66, 4.8], "Ti87": [9.77, 5.48, 10.18], "Ti88": [9.52, 2.36, 8.8], "Ti89": [4.16, 10.36, 9.14], "Ti90": [2.43, 2.4, 7.66], "Ti91": [1.58, 8.54, 5.8], "Ti92": [3.72, 4.79, 10.17], "Ti93": [6.8, 0.66, 9.95], "Ti94": [6.84, 4.29, 3.14], "Ti95": [7.78, 9.87, 1.47], "Ti96": [1.46, 9.57, 2.8], "Ti97": [10.57, 8.75, 0.02], "Ti98": [10.46, 6.39, 7.28], "Ti99": [7.19, 5.58, 5.88], "Ti100": [4.5, 9.42, 2.48], "Ti101": [0.01, 1.09, 6.36], "Ti102": [2.07, 7.3, 9.3], "Ti103": [7.72, 8.19, 8.07], "Ti104": [3.97, 6.92, 4.31], "Ti105": [6.11, 2.94, 8.19], "Ti106": [3.55, 4.41, 2.94], "Ti107": [5.35, 7.99, 10.91], "Al108": [2.67, 6.98, 1.54]}}, "gap_in_hse06_ev": 4.22, "gap_in_r2scan_ev": 2.98, "levels": [{"charges": "0/−1", "above_valence_edge_in_hse06_ev": 1.21, "below_conduction_edge_in_hse06_ev": 3.01, "above_valence_edge_in_r2scan_ev": 0.04, "notes_on_hse06": ["Here a carrier lies mainly on the film's atoms beyond the defect's first neighbours at charge 0, in a trap that the film has anyway or that the defect made."]}], "states_in_hse06": [{"charge": "0", "unpaired_electrons": 1, "carriers": "some trapped elsewhere in the film", "lowest_of_the_charges_tried_at_fermi_levels": "below 1.21 eV", "formation_energy_in_r2scan_ev": 3.08, "bonds_of_the_added_Al": "O at 1.82, O at 1.87, O at 1.87, O at 1.91, O at 1.99, O at 2.06 Å", "atoms_with_most_spin": [{"atom": "O6", "spin": 0.9, "from_the_added_atom_angstrom": 6.1, "bonds": "Ti at 2.00, Ti at 2.05 Å"}], "other_minima": [{"uncorrected_energy_over_this_in_hse06_ev": 0.25, "unpaired_electrons": 1}, {"uncorrected_energy_over_this_in_hse06_ev": 0.59, "unpaired_electrons": 1, "carriers": "on or beside the defect"}], "unpaired_electrons_tried_in_either_method": [1], "starts": {"HSE06": 5, "r²SCAN": 9}, "largest_force_ev_per_angstrom": 0.02, "relaxed_positions_of_atoms_that_moved_over_0.15_angstrom": {"O6": [6.22, 10.29, 5.3], "O18": [6.34, 1.63, 6.93], "O27": [8.09, 9.05, 6.34], "O56": [9.06, 1.42, 7.26], "Ti73": [7.62, 0.37, 6.65], "Ti81": [4.27, -0.05, 6.12], "Ti91": [1.4, 8.42, 5.8]}}, {"charge": "−1", "unpaired_electrons": 0, "lowest_of_the_charges_tried_at_fermi_levels": "above 1.21 eV", "formation_energy_in_r2scan_ev": 3.12, "correction_included_in_hse06_ev": 0.15, "bonds_of_the_added_Al": "O at 1.82, O at 1.87, O at 1.87, O at 1.91, O at 1.98, O at 2.04 Å", "unpaired_electrons_tried_in_either_method": [0], "starts": {"HSE06": 2, "r²SCAN": 8}, "largest_force_ev_per_angstrom": 0.02, "relaxed_positions_of_atoms_that_moved_over_0.15_angstrom": {"O18": [6.36, 1.72, 6.95], "Ti81": [4.37, 0.0, 6.07]}}]}